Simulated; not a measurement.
{"formula": "MnC6N2H18Cl4", "space_group": "P2_1/c", "property": "a calculation that gave no result", "of": {"calculation": "the spins' linear response", "settings": {"transition": "Néel", "functional": "r2SCAN"}}, "method": {"name": "the spins' linear response, for the crystal as relaxed in r²SCAN+rVV10", "program": "dft"}, "notes": ["The remaining notes are on the crystal's structure and ground state.", "Without a U, the gap in r²SCAN+rVV10 of a compound with moments on an open d shell can be several times too narrow.", "r²SCAN+rVV10 can choose the wrong magnetic order, or give one to a crystal that really has none."], "structure": {"cell": {"a": 13.381, "b": 7.234, "c": 7.036, "beta": 92.97}, "sites": [["N", "4e", 0.1715, 0.0171, 0.4938], ["H", "4e", 0.1134, 0.5515, 0.0542], ["H", "4e", 0.1614, 0.0088, 0.3478], ["H", "4e", 0.1679, 0.156, 0.528], ["H", "4e", 0.267, 0.7102, 0.0196], ["H", "4e", 0.2736, 0.5553, 0.2146], ["H", "4e", 0.3475, 0.028, 0.3184], ["H", "4e", 0.3532, 0.1828, 0.5115], ["H", "4e", 0.4566, 0.695, 0.0096], ["H", "4e", 0.4638, 0.5367, 0.1991], ["Mn", "2a", 0, 0, 0], ["C", "4e", 0.2693, 0.5644, 0.0596], ["C", "4e", 0.3557, 0.0359, 0.4739], ["C", "4e", 0.4556, 0.5469, 0.0434], ["Cl", "4e", 0.0192, 0.7287, 0.2308], ["Cl", "4e", 0.1842, 0.0447, 0.0311]], "relaxed_in": "r²SCAN+rVV10", "starting_structure": "a measured one from the Crystallography Open Database"}, "ground_state": {"method": "r²SCAN+rVV10", "program": "dft", "energy_above_hull_meV_per_atom": 47, "magnetic_order": "antiferromagnetic"}, "notes_on_the_results": {"notes": ["The calculation in r²SCAN gave no ordering temperature. The response couldn't be completed, as happens where a moment dies on the finer mesh or the state is unstable, so there are no values."]}, "run_times": {"this_calculation": ["r²SCAN single point (62 atoms, 24 k-points, spin-polarised, light settings): 14 s on 16 vCPUs (AMD EPYC).", "r²SCAN single point with exchange couplings, stopped by an error (62 atoms, 36 k-points, spin-polarised): 14 min on 32 vCPUs (AMD EPYC).", "Together these used 7.7 vCPU-hours."]}}